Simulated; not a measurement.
{"formula": "Mg5Pd6Zn", "space_group": "Immm", "property": "optical response and colour of a metal", "method": {"name": "r²SCAN", "program": "dft", "known_error": "In our tests on 21 metals, its reflectance near 633 nm missed the measured one by 4 percentage points in the median, but by 19 to 28 in copper, TiN and AuAl₂, and in an earlier test by 38 in VN."}, "notes": ["The spectrum is that of independent particles, without local fields or spin–orbit coupling. The free electrons' damping isn't calculated, but taken as 0.1 eV. The transitions between bands are smeared by 0.1 eV, and their lifetimes, which would smooth peaks and dips, are left out.", "A reflectance is a flat surface's at normal incidence, and the colour is that of its mirror reflection in daylight. They and ε are means over polarisations. The film is free-standing and has that mean ε, and the sunlight is AM1.5G. The sphere is far smaller than the wavelength, and a value for a range is a mean over photon energy.", "The lowest plasmon is taken as the first energy at which ε₁ rises through zero with an ε₂ under 2, or under 5 if that zero is sharp. The strongest peak of energy loss can lie far higher. Over 8 eV ε₁ often grazes zero, so the plasmon can be many eV wide, and another zero could have counted. Its energy hasn't been tested against measurement."], "structure": {"cell": {"a": 4.439, "b": 6.216, "c": 13.322}, "sites": [["Mg", "2a", 0, 0, 0], ["Mg", "4i", 0, 0, 0.3316], ["Mg", "4j", 0.5, 0, 0.1659], ["Pd", "4h", 0, 0.2423, 0.5], ["Pd", "8l", 0, 0.2542, 0.1639], ["Zn", "2d", 0.5, 0, 0.5]], "relaxed_in": "r²SCAN", "starting_structure": "a calculated one from the Alexandria database"}, "values": {"unscreened_plasma_energy_of_free_electrons_eV": 6.94, "least_unscreened_plasma_energy_over_polarisations_eV": 6.44, "polarisation_of_plasmon_and_onset": "along a", "lowest_plasmon_eV": 12.56, "interband_onset_eV": null, "reflectance_percent": {"450 nm": 52, "550 nm": 60, "633 nm": 68, "650 nm": 70}, "permittivity_at_633_nm": {"ε1": -8.8, "ε2": 7.9}, "interband_ε2": {"0.5 eV": 45, "0.75 eV": 15, "1 eV": 8.5, "1.25 eV": 6.2, "1.5 eV": 5.6, "2 eV": 7.3, "3 eV": 6.0, "5 eV": 4.4}, "plasmonic_quality_−ε1/ε2_at_633_nm": 1.1, "colour_CIELAB": {"L*": 82, "a*": 2, "b*": 9, "C*": 9}, "sunlight_absorbed_by_an_opaque_piece_percent": 25, "daylight_through_a_10_nm_film_percent": 43, "width_of_hyperbolic_range_eV": 0.0, "absorption_of_a_small_sphere_in_water_um2_per_um3": {"400 to 700 nm": 33, "700 to 1350 nm": 3.2}, "mean_interband_ε2_from_800_to_2500_nm": 12}, "ground_state": {"method": "r²SCAN", "program": "dft", "energy_above_hull_meV_per_atom": 5, "magnetic_order": "none"}, "notes_on_the_results": {"notes": ["The free electrons' plasma energy is 6.94 eV (7.4 along a, 6.4 along b and 7.0 along c). The plasmon is given for light polarised along a, where the crystal conducts best. That polarisation's ε₁ first rises through zero at 6.88 eV, but with an ε₂ of 2.4 that is too damped to count as a plasmon. With such a loss a zero counts only if its width is under a fifth of its energy, and this one's width is 6.59 eV. The lowest zero that is sharp, or has little loss, is the plasmon at 12.56 eV.", "Up to 8 eV, the mean ε₂ of the transitions between bands has a local peak of 7.5 at 2.2 eV. For light polarised along a, the ε₂ of the transitions between bands is already over 1 at 0.3 eV, the lowest energy that is looked at, so no onset is given. A clear window, in which it stays under 1 just above the plasmon, is looked for only where the plasmon lies under 5 eV.", "At 633 nm, depending on the polarisation, it reflects 69% along a, 66% along b and 69% along c, a contrast of 3 points.", "The absorption of a small sphere of it in water has no strong, clear peak between 0.5 and 5 eV, but rises to 101 μm² per μm³ by 5 eV. The sphere's plasmon needs ε₁ near −3.5 and a small ε₂.", "From 6.81 eV to 6.93 eV, ε₁ is negative for one polarisation and positive for another. But to count as hyperbolic it has to be larger in size than ε₂ in both, and no such range is 0.05 eV wide. Within that stretch it comes nearest at 6.86 eV, where ε is −0.02 + 2.4i along a, 0.07 + 2.3i along b and −0.08 + 2.4i along c."]}, "run_times": {"this_property": ["r²SCAN single point with independent-particle optics (12 atoms, 320 k-points, 160-point k-mesh for the optics, 174 bands, k·p interpolation between the k-points): 2.0 min on 4 vCPUs (AMD EPYC)."]}}